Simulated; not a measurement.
{"formula": "NaLi2SbCl6", "space_group": "R3", "property": "effective masses", "method": {"name": "r²SCAN without spin–orbit coupling or phonons, as the bare bands' conductivity masses, averaged over each edge's carriers at 300 K", "program": "The DFT code and BoltzTraP2 26.3.1", "known_error": "We have no test on bands as narrow as its holes', whose masses depend strongly on the functional, and whose real carriers often hop as small polarons, while in our tests the electrons' masses of 12 semiconductors were 8% off HSE06's."}, "notes": ["A carrier's mass is the harmonic mean over directions.", "The distance to the next band is the least at one k-point, among the states within 0.1 eV of the edge.", "Spin–orbit coupling on its heavy atoms can change the masses markedly.", "Values are capped at 50 mₑ. A heavier mass is only rough, and the interpolation's noise can make it far too light.", "Coordinates of k are in the reciprocal axes of the conventional cell.", "The remaining notes are on the crystal's structure and ground state.", "The gap of a halide in r²SCAN is typically 25 to 35% too narrow, by our tests.", "With spin–orbit coupling a gap in r²SCAN is usually too narrow, so it needn't be nearer the real one than the gap without."], "caution": "Some of these results are doubtful; see the notes after them.", "structure": {"cell": {"a": 6.696, "c": 18.009}, "sites": [["Na", "3a", 0, 0, 0], ["Li", "3a", 0, 0, 0.1901], ["Li", "3a", 0, 0, 0.7173], ["Sb", "3a", 0, 0, 0.5125], ["Cl", "9b", 0.0383, 0.3445, 0.7736], ["Cl", "9b", 0.0545, 0.7051, 0.2689]], "relaxed_in": "r²SCAN", "starting_structure": "a calculated one from the Alexandria database"}, "values": {"electron_mass_mₑ": 1.5, "electron_masses_by_direction_mₑ": {"in the ab plane": 1.3, "along c": 2.1}, "electron_density_of_states_mass_mₑ": 1.4, "effective_density_of_conduction_states_at_300_K_per_cm3": 4.1e+19, "conduction_bottom_at": "zone-boundary point k = (0, 0, 1.5)", "distance_to_the_next_conduction_band_eV": 0.37, "hole_mass_mₑ": 6.3, "hole_masses_by_direction_mₑ": {"in the ab plane": 4.4, "along c": "over 50"}, "hole_density_of_states_mass_mₑ": 18, "effective_density_of_valence_states_at_300_K_per_cm3": 1.9e+21, "valence_top_at": "near k = (0.28, −0.17, 0.61)", "distance_to_the_next_valence_band_eV": 0.98}, "ground_state": {"method": "r²SCAN", "program": "dft", "energy_above_hull_meV_per_atom": 28, "magnetic_order": "none"}, "notes_on_the_results": {"notes": ["Holes, whose edge lies at a point near k = (0.28, −0.17, 0.61): 4.38 mₑ in the ab plane and 54 along c, with a harmonic mean of 6.32. Their density-of-states mass, with all bands and valleys, is 17.8 mₑ. At the edge's own wavevector, the next band lies 1.10 eV lower. Among the states within 0.1 eV of the edge, that vertical distance falls to about 0.98 eV.", "HSE06 puts the valence top near k = (0, 0.2, 1), so the holes' masses may differ from these."]}, "run_times": {"this_property": ["r²SCAN single point with band energies, 2 runs (10 atoms, 50 k-points): 12 s (bands at 1 k-point) and 26 s (bands at 40 k-points) on 4 vCPUs (Intel Xeon).", "r²SCAN single point with band energies, 4 runs (10 atoms, 50 k-points): from 13 s (bands at 269 k-points) to 25 s (bands at 320 k-points) on 16 vCPUs (Intel Xeon), summing to 75 s.", "BoltzTraP2, band interpolation and Boltzmann transport (10 atoms, 4 bands, 433 irreducible k-points): 5 s on 4 vCPUs (Intel Xeon).", "Together these used 23 vCPU-minutes."]}}